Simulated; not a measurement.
{"formula": "La2Ir3AuGe4", "space_group": "P-4m2", "property": "Bader charges", "method": {"name": "r²SCAN, with Bader's analysis of the density", "program": "our DFT code", "known_error": "In our tests on over 100 crystals, our DFT code's and VASP's mean charges of an element differed by 0.01 e in the median, and by about 0.3 e at most, in perchlorates, where our DFT code's match a calculation with all the electrons."}, "notes": ["Sites are numbered by element in the order of the structure's list, and are given only where an element's atoms differ by 0.05 e or more.", "A Bader charge is not an oxidation state: in a salt it's usually smaller, and in an alloy it also counts how the atoms share the space.", "Our own script averages the atoms' charges, and gives any maximum of the density on a bond between two like atoms of a non-metal or metalloid to those atoms.", "Electrons between the atoms, as in an electride, count as an atom's unless the density has a maximum there.", "The values leave out spin–orbit coupling."], "structure": {"cell": {"a": 4.368, "c": 10.111}, "sites": [["La", "2g", 0, 0.5, 0.2603], ["Ir", "1a", 0, 0, 0], ["Ir", "2g", 0, 0.5, 0.6216], ["Au", "1b", 0.5, 0.5, 0], ["Ge", "1c", 0.5, 0.5, 0.5], ["Ge", "1d", 0, 0, 0.5], ["Ge", "2g", 0, 0.5, 0.8625]], "relaxed_in": "r²SCAN", "starting_structure": "a calculated one from the Alexandria database"}, "values": {"mean_charges_e": {"La": 1.63, "Ir": -1.16, "Au": -0.66, "Ge": 0.22}, "charges_of_unlike_sites_e": {"Ir1": -0.88, "Ir2": -1.3}, "mean_basin_volumes_Å3": {"La": 20.7, "Ir": 22.8, "Au": 21.5, "Ge": 15.4}}, "ground_state": {"method": "r²SCAN", "program": "our DFT code", "energy_above_hull_meV_per_atom": 64, "magnetic_order": "none"}, "run_times": {"this_property": ["Our DFT code, r²SCAN single point with Bader charges (10 atoms, 486 k-points): 54 s on 4 vCPUs (AMD EPYC)."]}}